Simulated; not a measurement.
{"formula": "Zn2In2Se5", "space_group": "R3m", "property": "one free layer's structure and bands, and the energy to peel it off the crystal", "method": {"name": "r²SCAN+rVV10", "program": "dft", "known_error": "In our tests its exfoliation energies lay within the wide scatter of measurements for three crystals and 35% under the one measurement for a fourth, and of gapless layers only graphene has been compared, whose work function it put 0.3 eV too low."}, "notes": ["The layer is polar, so its work functions are for its lower face and then its upper one, by the heights in its structure.", "The layer's values leave out spin–orbit coupling.", "The layer was relaxed with about 14 Å of vacuum between its images, keeping its symmetry, and wasn't tested for distortions or unstable vibrations. Its cell is converged to about 0.3% by its stress, with any steps made between relaxations in fixed cells.", "The space group and the ground state are the bulk crystal's, as are the sizes of the errors in the later notes, though their warnings about the method hold for the layer too."], "caution": "Some of these results are doubtful; see the notes after them.", "structure": {"free_layer": {"layer_group_in_its_standard_setting": "p3m1", "cell": {"a": 4.023, "b": 4.023, "gamma": 120.0}, "columns": ["element", "x", "y", "height_Å"], "atoms": [["Zn", 0.3333, 0.6667, -6.022], ["Zn", 0.0, 0.0, 1.929], ["In", 0.6667, 0.3333, -1.997], ["In", 0.3333, 0.6667, 5.455], ["Se", 0.6667, 0.3333, -6.669], ["Se", 0.3333, 0.6667, -3.355], ["Se", 0.0, 0.0, -0.393], ["Se", 0.3333, 0.6667, 2.872], ["Se", 0.0, 0.0, 6.669]], "relaxed_in": "r²SCAN+rVV10"}, "bulk_crystal": {"cell": {"a": 4.03, "c": 48.187}, "sites": [["Zn", "3a", 0, 0, 0], ["Zn", "3a", 0, 0, 0.1702], ["In", "3a", 0, 0, 0.406], ["In", "3a", 0, 0, 0.5856], ["Se", "3a", 0, 0, 0.0967], ["Se", "3a", 0, 0, 0.2236], ["Se", "3a", 0, 0, 0.3519], ["Se", "3a", 0, 0, 0.4888], ["Se", "3a", 0, 0, 0.9512]], "relaxed_in": "r²SCAN+rVV10", "starting_structure": "a calculated one from the Alexandria database"}}, "values": {"exfoliation_energy_meV_per_Å2": 47.0, "exfoliation_energy_meV_per_atom": 73, "exfoliation_energy_from_a_better_stacking_meV_per_Å2": 50.7, "layer_band_gap_eV": 0.0, "layer_states_at_fermi_level_per_eV_per_atom": 0.17, "layer_band_overlap_eV": 0.28, "layer_work_function_eV": [6.9, 3.54], "layer_step_in_vacuum_level_eV": 3.36, "layer_magnetic_order": "none", "layer_thickness_between_outermost_nuclei_Å": 13.34, "layer_strain_when_freed_percent": -0.2, "layer_spacing_in_the_crystal_Å": 16.06, "shortest_contact_between_layers_Å": 3.54}, "ground_state": {"method": "r²SCAN+rVV10", "program": "dft", "energy_above_hull_meV_per_atom": 72, "magnetic_order": "none"}, "notes_on_the_results": {"notes": ["By an estimate from runs of rigid layers, the crystal would gain 3.7 meV/Å² by sliding its layers to another stacking.", "The layer's bands overlap only slightly, and the method makes gaps too narrow, so the real layer may have one.", "The shortest contact between the crystal's layers is Zn–Se, which may be partly a chemical bond, unlike those in the van der Waals crystals of our tests.", "The remaining notes are on the crystal's structure and ground state.", "In r²SCAN+rVV10, a gap as narrow as this crystal's is often half the real one, or less."]}, "run_times": {"this_property": ["r²SCAN+rVV10 single point, 8 runs (9 atoms): from 15 s (64 k-points, cell with vacuum) to 56 s (64 k-points, spin-polarised, cell with vacuum) on 4 vCPUs (Intel Xeon), summing to 3.5 min.", "r²SCAN+rVV10 single point (9 atoms, 192 k-points): 26 s on 16 vCPUs (Intel Xeon).", "r²SCAN+rVV10 relaxation in a fixed cell, 3 runs (9 atoms, 64 k-points, cell with vacuum): from 10 s (6 steps) to 17 s (7 steps) on 16 vCPUs (Intel Xeon), summing to 40 s.", "r²SCAN+rVV10 single point with band energies, 4 runs (9 atoms, 196 k-points, cell with vacuum): from 10 s (bands at 30 k-points) to 25 s (bands at 60 k-points) on 16 vCPUs (Intel Xeon), summing to 82 s.", "Together these used 53 vCPU-minutes."]}}